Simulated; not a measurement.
{"formula": "C4H13GaN2", "space_group": "P-1", "property": "band gap", "method": {"name": "HSE06, without phonons or spin–orbit coupling, but for the values that name the coupling", "program": "dft", "known_error": "In our tests on crystals of molecules or rare-gas atoms, HSE06's gap was 2 to 4.6 eV narrower than our G₀W₀'s and 3.8 narrower than one measured band gap, though 0.3 above one edge of absorption."}, "notes": ["The remaining notes are on the crystal's structure and ground state.", "Another structure of this formula may hold other molecules, as an isomer does, and then isn't a form of the same compound."], "values": {"band_gap_eV": 5.45, "gap_type": "direct", "valence_top_at": "Γ", "conduction_bottom_at": "Γ", "least_direct_gap_eV": 5.45, "band_gap_with_spin_orbit_eV": 5.45}, "structure": {"cell": {"a": 6.48, "b": 7.774, "c": 8.055, "alpha": 113.5, "beta": 95.97, "gamma": 105.91}, "sites": [["N", "2i", 0.1262, 0.0295, 0.3298], ["N", "2i", 0.1514, 0.0366, 0.1568], ["H", "2i", 0.099, 0.7292, 0.2356], ["H", "2i", 0.1544, 0.6466, 0.6287], ["H", "2i", 0.2005, 0.4924, 0.9993], ["H", "2i", 0.1966, 0.3384, 0.4746], ["H", "2i", 0.1939, 0.8791, 0.4802], ["H", "2i", 0.2393, 0.2186, 0.6152], ["H", "2i", 0.3177, 0.0811, 0.1616], ["H", "2i", 0.3293, 0.695, 0.8374], ["H", "2i", 0.3176, 0.895, 0.7864], ["H", "2i", 0.3364, 0.3169, 0.9559], ["H", "2i", 0.3753, 0.4983, 0.1857], ["H", "2i", 0.3761, 0.9003, 0.3318], ["H", "2i", 0.4335, 0.2651, 0.4822], ["Ga", "2i", 0.0115, 0.2089, 0.0871], ["C", "2i", 0.2195, 0.7506, 0.7766], ["C", "2i", 0.2037, 0.8761, 0.3447], ["C", "2i", 0.2528, 0.3988, 0.0534], ["C", "2i", 0.2566, 0.2236, 0.4838]], "relaxed_in": "r²SCAN+rVV10", "starting_structure": "a measured one from the Crystallography Open Database"}, "ground_state": {"method": "r²SCAN+rVV10", "program": "dft", "energy_above_hull_meV_per_atom": 174, "band_gap_eV": 4.39, "magnetic_order": "none"}, "notes_on_the_results": {"notes": ["Spin–orbit coupling doesn't change the gap in r²SCAN on this structure, and so is taken not to change HSE06's.", "The remaining notes are on the crystal's structure and ground state.", "Its volume ends 10% smaller than in the measured structure from which it began. The calculation leaves out thermal and zero-point expansion.", "Another structure of this formula, one from the Materials Project in space group P-1 too but with its atoms arranged differently, lies 15 meV per atom below the crystal."]}, "run_times": {"this_property": ["HSE06 single point with band energies (40 atoms, 3×3×3 k-mesh, bands at 7 k-points): 28 s on 16 vCPUs (Intel Xeon).", "r²SCAN single point, 2 runs (40 atoms): 8 s (36 k-points) and 15 s (140 k-points) on 16 vCPUs (Intel Xeon).", "r²SCAN single point with band energies, 2 runs (40 atoms, 36 k-points): 6 s (bands at 7 k-points) and 16 s (bands at 144 k-points) on 16 vCPUs (Intel Xeon).", "r²SCAN+SOC single point with band energies (40 atoms, 36 k-points, with a search for the band edges over many further k-points): 9 s on 16 vCPUs (AMD EPYC).", "Together these used 22 vCPU-minutes.", "Of these, the runs added for a study of the band edges with spin–orbit coupling (methods run: r²SCAN, r²SCAN+SOC) used 14 vCPU-minutes.", "A calculation may also rest on runs that weren't added for it."]}}